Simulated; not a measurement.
{"formula": "PdSe2", "space_group": "Pa-3", "property": "lattice thermal conductivity", "of": {"temperature_K": 300}, "method": {"name": "the phonons' Boltzmann equation with three-phonon, four-phonon and isotope scattering but none by electrons, and wave-like tunnelling between branches, on forces from r²SCAN", "program": "The DFT code, phono3py 4.13 and FourPhonon 1.3, with our own scripts for the force constants", "known_error": "In our test on six metals, against the lattice's part in published calculations that have the electrons' scattering, three came within 15% and three were about 2 to 4 times too high, and four carbides and nitrides that we checked for their high values were 4 to 9 times too high."}, "notes": ["The conductivity is a mean over directions, for the perfect lattice as it is at 0 K, whether or not that survives to this temperature.", "The force constants were fitted to the forces in 62 randomly displaced supercells, without the long-range forces of Born charges, which need a gap.", "In r²SCAN the crystal has no gap, or one of under 0.1 eV. Heat that electrons carry, which is most of a good metal's, is left out, and so is their scattering of phonons. In our test, InAs, InSb and black phosphorus, whose calculated gaps are under 0.1 eV, came within 13% of their measured conductivities. Cu, TiC and θ-TaN came within 15% of the lattice's part in published calculations that have that scattering, but W was 4 times as high. Al was about 2 to 3.5 times as high as published even without it. TiN, HfN, TaC and NbC, which were checked for their high values, were 4 to 9 times as high as published lattice parts.", "The strongest bonds set the cubic forces' share, which says little of a loosely held atom.", "The carriers' medians are weighted by the heat that each mode carries, and that of the free path needn't be the product of the other two. These medians follow whichever modes still carry the heat, so more scattering can raise them.", "Branches are counted from the lowest at each wavevector.", "The phonons' mesh has 729 wavevectors, and a listed mode's share of the heat is that of all its equivalent wavevectors together. The modes nearest Γ also stand for the longer waves that the mesh misses, so their shares, and those of the lowest frequencies, depend on the mesh.", "Tunnelling between branches is in the conductivity, and is left out of the shares of the heat and of the medians. Tunnelling isn't calculated again for any figure in grains, with one isotope or without four-phonon scattering.", "The grains' walls are taken to scatter every phonon.", "The heat capacity and the diffusivity too are the vibrations' alone.", "The supercells' electrons are smeared by 0.2 eV, which weakens any anomaly that comes from the Fermi surface.", "Wavevectors q are in the reciprocal axes of the conventional cell."], "caution": "The crystal's structure or ground state is in some doubt; see the notes after the results.", "structure": {"cell": {"a": 6.237}, "sites": [["Pd", "4a", 0, 0, 0], ["Se", "8c", 0.3893, 0.3893, 0.3893]], "relaxed_in": "r²SCAN", "starting_structure": "a calculated one from the Materials Cloud three-dimensional crystals database, as copied in the data set Massive Atomic Diversity"}, "values": {"conductivity_W_per_m_K": 2.5, "isotopically_pure_conductivity_W_per_m_K": 2.6, "conductivity_in_100_nm_grains_W_per_m_K": 2.2, "lattice_thermal_diffusivity_mm2_per_s": 1.3, "isochoric_heat_capacity_MJ_per_m3_K": 1.97, "heat_carriers": {"median_free_path_nm": 7.0, "median_speed_km_per_s": 1.8, "median_lifetime_ps": 4.0, "percent_of_heat_capacity_that_carries_half_the_heat": 4.7}, "frequency_below_which_heat_is_carried_cm-1": {"50%": 58, "90%": 114}, "percent_of_heat_by_frequency_cm-1": {"0 to 20": 9, "20 to 40": 19, "40 to 60": 22, "60 to 80": 20, "80 to 100": 13, "100 to 120": 9, "120 to 140": 6, "over 140": 2}, "percent_of_heat_by_branch": {"1": 16, "2": 21, "3": 19, "4": 7, "5": 5, "6": 3, "7 to 36": 29}, "modes_that_carry_the_most_heat": [{"branch": 3, "at": "q = (1/9, 1/9, 0)", "equivalent_wavevectors": 12, "frequency_cm-1": 34, "speed_km_per_s": 3.9, "lifetime_ps": 14, "percent_of_heat": 4.1}, {"branch": 2, "at": "q = (1/9, 1/9, 0)", "equivalent_wavevectors": 12, "frequency_cm-1": 17, "speed_km_per_s": 2.0, "lifetime_ps": 41, "percent_of_heat": 3.1}, {"branch": 1, "at": "q = (1/9, 0, 0)", "equivalent_wavevectors": 6, "frequency_cm-1": 12, "speed_km_per_s": 1.9, "lifetime_ps": 61, "percent_of_heat": 2.7}, {"branch": 3, "at": "q = (1/9, 0, 0)", "equivalent_wavevectors": 6, "frequency_cm-1": 23, "speed_km_per_s": 3.9, "lifetime_ps": 14, "percent_of_heat": 2.4}, {"branch": 3, "at": "q = (1/9, 1/9, 1/9)", "equivalent_wavevectors": 8, "frequency_cm-1": 42, "speed_km_per_s": 3.9, "lifetime_ps": 13, "percent_of_heat": 2.3}, {"branch": 2, "at": "q = (1/9, 0, 0)", "equivalent_wavevectors": 6, "frequency_cm-1": 12, "speed_km_per_s": 2.0, "lifetime_ps": 49, "percent_of_heat": 2.2}, {"branch": 3, "at": "q = (2/9, 1/9, 1/9)", "equivalent_wavevectors": 24, "frequency_cm-1": 57, "speed_km_per_s": 3.5, "lifetime_ps": 5.1, "percent_of_heat": 1.8}, {"branch": 2, "at": "q = (2/9, 1/9, 0)", "equivalent_wavevectors": 12, "frequency_cm-1": 26, "speed_km_per_s": 1.9, "lifetime_ps": 22, "percent_of_heat": 1.2}], "heat_capacity_weighted_anharmonic_linewidth_percent_of_frequency": 2.3, "cubic_forces_at_classical_thermal_displacements_percent_of_harmonic": 24, "four_phonon_percent_of_heat_carrying_phonons_scattering": 8, "tunnelling_percent_of_conductivity": 10}, "measured": ["Measured on PdSe2 (Pbca): thermal conductivity 9.4 W/(m K) (nanostructure, 9.6 nm, in the basal plane, 295 K, suspended thermal bridge).", "Measured on PdSe2 (Pbca): thermal conductivity 25.35 W/(m K) (nanostructure, 7.2 nm, in the basal plane, 295 K, micro-Raman thermometry)."], "ground_state": {"method": "r²SCAN", "program": "dft", "energy_above_hull_meV_per_atom": 43, "magnetic_order": "none"}, "notes_on_the_results": {"notes": ["The conductivity would be 9% higher without four-phonon scattering, and 2% lower in the relaxation-time approximation.", "Our own correction for the longest sound waves, which phono3py's mesh samples poorly, gives 6% of the conductivity.", "A separate calculation of its harmonic spectrum, by frozen waves, found no imaginary mode at its own wavevectors.", "The remaining notes are on the crystal's structure and ground state.", "The crystal lies 43 meV per atom above another structure of this formula, a measured one (COD 1539273) in space group Pbca."]}, "run_times": {"this_property": ["Drawing of randomly displaced supercells: 1 s on 4 vCPUs (AMD EPYC).", "r²SCAN single point, 66 runs: from 20 s (36 atoms, 3×3×3 k-mesh) to 77 s (60 atoms, 48 k-points) on 16 vCPUs (AMD EPYC), summing to 48 min.", "phono3py and FourPhonon, phonon Boltzmann transport with three-phonon scattering and randomly sampled four-phonon processes, after a fit of force constants to given forces (12 atoms, 729 three-phonon q-points): 93 s on 16 vCPUs (Intel Xeon).", "Together these used 13 vCPU-hours."]}}